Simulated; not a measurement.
{"series": "CH3CH(CH2)CH3* → CH3C(CH2)CH3* + H* (CH3CH(CH2)CH3 is isobutyl, C4H9) on θ-CuAl₂(001)", "what_changes": "the layer that covers the face", "about": "These values are gathered from the members' own records, and the series may have further members that aren't given here. A pair of members is compared in the methods that have both. The methods disagree on it if two put it in opposite orders, each by more than any stated margin, and it's otherwise too close to tell if one is within that margin. Signs are counted likewise. A percentage is null where the mean size is within the margin. Agreement between methods doesn't show that they're right.", "quantities": [{"quantity": "the top above the reactants, in eV", "methods_and_checks": ["Plane-wave PAW DFT. rev-vdW-DF2 made the structures and vibrations, from starts that learned potentials proposed, and r²SCAN+rVV10, optB88-vdW and RPBE are single points on those structures. optB88-vdW is close kin to rev-vdW-DF2, so their agreement shows little. RPBE has no dispersion, so it binds large fragments too weakly, to the slab and to each other. A star marks what is adsorbed. Energies are electronic, with no zero-point energy unless they say so. PET-MAD ran with D3 dispersion. A covered cell keeps its whole layer, and no barrier to getting through that is counted. Against 15 barriers of small molecules on Ru, Rh, Ir and NiAl, derived from measurements (three are those of functionals that match molecular beams, one of them RPBE), the mean absolute error was 0.41 eV (46% of the mean size) in rev-vdW-DF2, 0.50 (55%) in r²SCAN+rVV10, 0.35 (39%) in optB88-vdW and 0.16 (18%) in RPBE. On average rev-vdW-DF2 put the 7 from the gas 0.56 eV (77%) too low, the 5 splittings on the surface 0.29 eV (31%) too low and the 3 recombinations 0.28 eV (22%) too high. In rev-vdW-DF2, 29 differences between them of over 0.2 eV (0.87 on average) were 58% off, and 86% had the right sign. So rev-vdW-DF2 missed our pass mark (0.2 eV and 25%, with differences under 50% off and 85% right in sign). RPBE met it. Trends between faces are barely tested. No measured case had a halogen, a precursor or a large ligand, or was on Mo or a silicide. That check is of clean faces. Among spectators only two values were checked, water's binding among O on Ru and CO's barrier to burning among O on Rh (with 0.44 of a layer, against the measured 0.5), and the mean absolute error was 0.18 eV (20% of the mean size) in rev-vdW-DF2, 0.33 (37%) in r²SCAN+rVV10, 0.18 (21%) in optB88-vdW and 0.27 (30%) in RPBE. These are too few for a pass."], "members": [{"member": "none", "rev-vdW-DF2": 0.9, "r²SCAN+rVV10": 0.96, "optB88-vdW": 0.9, "RPBE": 1.03}, {"member": "(Cp)*, 5 in the cell, or 2.7 a nm² (Cp is cyclopentadienyl, C5H5)", "note": "Its own record lists doubts. ", "rev-vdW-DF2": 1.21, "r²SCAN+rVV10": 1.25, "optB88-vdW": 1.21, "RPBE": 1.42}, {"member": "N*, 12 in the cell, or 8.2 a nm²", "note": "Its own record lists doubts. ", "rev-vdW-DF2": 0.91, "r²SCAN+rVV10": 0.89, "optB88-vdW": 0.87, "RPBE": 1.2}], "agreement": {"margin": 0.05, "all methods but RPBE": {"on_each_member's_sign": {"agree": 3, "disagree": 0}, "on_each_pair's_order": {"agree": 2, "disagree": 0, "too_close_to_tell": 1}}, "all methods": {"on_each_member's_sign": {"agree": 3, "disagree": 0}, "on_each_pair's_order": {"agree": 2, "disagree": 1}}, "r²SCAN+rVV10 against rev-vdW-DF2": {"on_each_member's_sign": {"agree": 3, "disagree": 0}, "on_each_pair's_order": {"agree": 2, "disagree": 0, "too_close_to_tell": 1}, "mean_difference": 0.0267, "mean_absolute_difference_as_percent_of_the_mean_size": 4.0, "mean_absolute_difference_in_changes_between_members_as_percent_of_their_mean_size": 25.8}, "optB88-vdW against rev-vdW-DF2": {"on_each_member's_sign": {"agree": 3, "disagree": 0}, "on_each_pair's_order": {"agree": 2, "disagree": 0, "too_close_to_tell": 1}, "mean_difference": -0.0133, "mean_absolute_difference_as_percent_of_the_mean_size": 1.3, "mean_absolute_difference_in_changes_between_members_as_percent_of_their_mean_size": 12.9}, "RPBE against rev-vdW-DF2": {"on_each_member's_sign": {"agree": 3, "disagree": 0}, "on_each_pair's_order": {"agree": 2, "disagree": 0, "too_close_to_tell": 1}, "mean_difference": 0.21, "mean_absolute_difference_as_percent_of_the_mean_size": 20.9, "mean_absolute_difference_in_changes_between_members_as_percent_of_their_mean_size": 51.6}}}]}